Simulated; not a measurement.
{"formula": "BaNbO2N", "space_group": "P4/mmm", "property": "relaxed structure and formation energy", "method": {"name": "r²SCAN", "program": "dft", "known_error": "On oxides and halides in our tests, it missed measured formation enthalpies by 0.07 eV per atom and volumes by 1% on average. Its competing phases and elements may have used any of our builds. Put on one zero, their energies agreed within 0.13 meV per atom in nine of ten, but about one magnetic run in fifty ended in another state."}, "notes": ["A learned potential took the relaxation's first steps, and DFT finished it. No distortion of lower symmetry was looked for, except any that an order of spins or orbitals brings, so the crystal may be unstable against one.", "The hull is built from a list of measured and predicted phases of these elements, in the same method. Most of those were relaxed by a learned potential and then loosely by DFT, which in a few left the potential's cell as it was.", "In our tests the cohesive energies of 22 transition metals missed by 0.4 eV per atom on average, and a compound carries its elements' errors in proportion.", "The formation energy is relative to bcc Ba, bcc Nb, O₂ molecules and N₂ molecules.", "The relaxed crystal is itself among the listed phases, one from the Materials Project."], "caution": "Some of these results are doubtful; see the notes after them.", "structure": {"cell": {"a": 4.117, "c": 4.099}, "sites": [["Ba", "1a", 0, 0, 0], ["Nb", "1d", 0.5, 0.5, 0.5], ["O", "2e", 0, 0.5, 0.5], ["N", "1c", 0.5, 0.5, 0]], "relaxed_in": "r²SCAN", "before_relaxation": {"source": "a calculated one from the Open Quantum Materials Database", "space_group": "I4/mcm", "cell": {"a": 5.85, "c": 8.243}, "sites": [["Ba", "4b", 0, 0.5, 0.25], ["Nb", "4c", 0, 0, 0], ["O", "8h", 0.2397, 0.7397, 0], ["N", "4a", 0, 0, 0.25]]}}, "values": {"formation_energy_eV_per_atom": -2.458, "energy_above_hull_meV_per_atom": 88, "cohesive_energy_eV_per_atom": 6.25, "band_gap_eV": 0.24, "gap_is_direct": true, "least_direct_gap_eV": 0.24, "density_g_per_cm3": 6.6, "volume_Å3_per_atom": 13.89, "magnetic_order": "none", "dimensions_of_bonding": 3, "is_polar": false, "nearest_neighbours_Å": {"Nb–N": 2.05, "Nb–O": 2.06, "Ba–O": 2.9}, "neighbours": {"Ba": "8 O at 2.90 Å and 4 N at 2.91 Å [BaO₈N₄ cuboctahedron]", "Nb": "2 N at 2.05 Å and 4 O at 2.06 Å [NbN₂O₄ octahedron]", "O": "2 Nb at 2.06 Å (180° apart) and 4 Ba at 2.90 Å", "N": "2 Nb at 2.05 Å (180° apart) and 4 Ba at 2.91 Å"}, "shortest_distances_of_other_pairs_Å": {"Ba–Nb": 3.56}, "lowest_mixture_of_other_formulas": [{"formula": "Ba5Nb4O15", "space_group": "P-3m1", "share_of_atoms": 0.533, "formation_energy_eV_per_atom": -3.21, "structure_is_from": "the Materials Project"}, {"formula": "BaNb2N4", "space_group": "Pa-3", "share_of_atoms": 0.311, "formation_energy_eV_per_atom": -1.197, "structure_is_from": "the Materials Project"}, {"formula": "Ba2NbO3N", "space_group": "Cmcm", "share_of_atoms": 0.156, "formation_energy_eV_per_atom": -2.657, "structure_is_from": "OQMD"}], "energy_above_that_mixture_meV_per_atom": 40}, "measured": ["Measured on BaNbO2N (Pm-3m): band gap 2.0 eV (powder, diffuse reflectance).", "Measured on BaNbO2N (perovskite, Pm-3m): band gap 1.7 eV.", "Measured on BaNbNO2 (alloy, Pm-3m): band gap 1.7 eV."], "notes_on_the_results": {"notes": ["With a gap as narrow as this crystal's, r²SCAN can put the wrong valley lowest, as it does in Ge.", "The crystal's relaxation began in space group I4/mcm with 10 atoms in the primitive cell, and ended within 0.03 Å of the higher symmetry of space group P4/mmm.", "Through its 8 O and 4 N, Ba shares faces with 6 Ba and 8 Nb, and corners with 12 Ba. Through its 4 O and 2 N, Nb shares faces with 8 Ba, and corners with 6 Nb (Nb–N/O–Nb 180°).", "The crystal lies 88 meV per atom above another structure of this formula, one from our own calculations in space group Pmc2_1. That structure has a formation energy of −2.546 eV per atom and 14.4 Å³ per atom, and is listed with 10 atoms in its primitive cell. On its own mesh of k-points, that structure's gap is 2.0 eV in r²SCAN.", "No moments survive from a start with parallel spins.", "The band gap is direct, at Γ.", "In r²SCAN, a gap as narrow as this crystal's is often half the real one, or less."]}, "run_times": {"relaxation_and_ground_state": ["The learned potential PET-MAD, first guess at the structure, which DFT may not use (10 atoms): 12 s on 4 vCPUs (AMD EPYC).", "r²SCAN single point, 9 runs: from 5 s (5 atoms, 180 k-points, spin-polarised, light settings) to 15 s (10 atoms, 8×8×8 k-mesh) on 4 vCPUs (AMD EPYC), summing to 71 s.", "r²SCAN relaxation, 2 runs: 6 s (5 atoms, 250 k-points, 2 steps) and 12 s (10 atoms, 5×5×5 k-mesh, 5 steps) on 4 vCPUs (AMD EPYC).", "r²SCAN relaxation (10 atoms, 7×7×7 k-mesh, 2 steps): 8 s on 16 vCPUs (AMD EPYC).", "r²SCAN single point with band energies, 2 runs (5 atoms, 320 k-points): 5 s (bands at 3 k-points) and 9 s (bands at 168 k-points) on 4 vCPUs (AMD EPYC).", "Together these used 9.8 vCPU-minutes."]}}